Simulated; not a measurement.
{"formula": "Ce2In5Cl12", "space_group": "C2/m", "property": "magnetic ordering temperature, exchange couplings and magnons", "method": {"name": "r²SCAN+U (U = 1 eV on Ce) fit to collinear orders' energies, with a classical Monte Carlo", "program": "The DFT code and UppASD 6.0.2", "known_error": "Our tests had too few crystals with such spins to give its error."}, "notes": ["These values belong to the calculated collinear order, which may well not be the real one, and another order would have others.", "The couplings are from the energies of collinear orders, with the relaxed crystal held. 16 runs were made, in cells of up to 38 atoms. The k-meshes have 18 to 36 points.", "The Curie–Weiss temperature is much rougher than an ordering temperature, and can have the wrong sign where couplings compete.", "With the same couplings, quantum spins S would have mean-field and Curie–Weiss temperatures (S + 1)/S times as large as these classical ones.", "With a U the couplings and magnons may still be too strong. Classical spins order too low, which can hide that in the temperature.", "The remaining notes are on the crystal's structure and ground state.", "In our tests on UO₂, CeO₂ and CeF₃, the gap in r²SCAN+U was about 1 to 3 eV too narrow (against the measured gaps in Chen and Kaltsoyannis, J. Phys. Chem. C 126, 11426, 2022; Lukens et al., Chemical Science, 2023; and Itoh et al., Journal of Luminescence, 2009).", "r²SCAN+U can choose the wrong magnetic order, or give one to a crystal that really has none."], "caution": "Some of these results are doubtful; see the notes after them.", "values": {"neel_temperature_K": null}, "structure": {"cell": {"a": 16.229, "b": 9.874, "c": 7.268, "beta": 107.13}, "sites": [["Ce", "4g", 0, 0.2529, 0], ["In", "2c", 0, 0, 0.5], ["In", "4i", 0.2458, 0, -0.002], ["In", "4i", 0.3438, 0, 0.489], ["Cl", "4i", 0.0803, 0, 0.2059], ["Cl", "4i", 0.4834, 0, 0.2149], ["Cl", "8j", 0.0972, 0.1898, 0.7376], ["Cl", "8j", 0.1705, 0.3103, 0.2225]], "relaxed_in": "r²SCAN+U (U = 1 eV on Ce)", "starting_structure": "a calculated one from the Alexandria database"}, "ground_state": {"method": "r²SCAN+U", "program": "dft", "energy_above_hull_meV_per_atom": 53, "magnetic_order": "antiferromagnetic"}, "notes_on_the_results": {"notes": ["Because of the f moments of Ce, none of the figures below is given as a value.", "They are fitted to E = −Σ J e·e over pairs of unit vectors, so a positive J favours parallel spins. There are 7 couplings, out to 9.2 Å, which take in those of longer bonds. Of the couplings, 2 are too small to tell from none, and taken as none. The fit misses the energies by 0.08 meV per spin, where those energies span 3.1 meV per spin. So large a misfit could hide weak couplings that matter, so the results are rough. The spins are Ce 1.5 μB, by the orders' net moments. Spin–orbit coupling is left out, and the functional describes the f moments of Ce badly, so what follows may be far from the truth. One of the orders lies 2.2 meV per spin below the calculated order.", "The chief couplings in meV, each with the first atom's number of such neighbours and how their spins lie: Ce–Ce +0.28 (1 at 4.88 Å, opposed), +1.23 (1 at 4.99 Å, parallel), +0.35 (2 at 7.27 Å, opposed), +0.14 (2 at 8.75 Å, parallel), +0.61 (2 at 8.82 Å, opposed).", "All of one atom's couplings add up to: Ce −0.69 meV. In such a sum each counts as positive where it favours this order. In the model, parallel spins lie 2.2 meV per spin below this order, with the structure held.", "Cooled in UppASD, the model ends in a spiral or canted state, 2.2 meV per spin below this order. In that state the Ce–Ce pairs at 7.27 Å that are opposed in this order have a mean cosine of +1.00, and the Ce–Ce pairs at 8.82 Å that are opposed in this order have a mean cosine of +1.00.", "In a classical Monte Carlo (UppASD) the cooled state orders at 6.2 K, against 14 K in mean field. That state isn't the collinear order that was calculated. In one direction its order has next to no stiffness, since its layers or chains are hardly coupled or since couplings cancel, and a lone layer or chain of such spins never quite orders. So the Monte Carlo's figure is only an estimate: the temperature at which the order spreads across the finite sample that was simulated, or across one of its layers. Whether and where the real crystal orders would depend on its anisotropy and on quantum fluctuations, which are left out. The Curie–Weiss temperature is +14 K for these classical spins.", "The remaining notes are on the crystal's structure and ground state.", "The crystal's relaxation moved far from the starting structure."]}, "run_times": {"this_property": ["r²SCAN+U single point, 16 runs (spin-polarised): from 4.7 min to 29 min (both of those: 38 atoms, 18 k-points) on 16 vCPUs (Intel Xeon), summing to 3.8 h.", "UppASD, classical Heisenberg Monte Carlo temperature scan with the model's ground state (4 spins and 16 couplings per cell, supercells of some thousands of spins): 1.8 min on 16 vCPUs (AMD EPYC).", "Together these used 61 vCPU-hours."]}}